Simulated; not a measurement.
{"formula": "Tl5Te2Cl", "space_group": "I4/mcm", "property": "phonon spectrum", "method": {"name": "harmonic phonons by finite displacements in r²SCAN+rVV10", "program": "Our DFT code for the forces and phonopy 4.13 for the interpolation, with our own scripts for the force constants and sums", "known_error": "In our tests of r²SCAN, 11 of 136 crystals with a measured structure had an imaginary mode, and in 7 crystals whose lowest mode was at 20i to 73i cm⁻¹, VASP's lay within 9 cm⁻¹ of it."}, "notes": ["The force constants are from frozen waves at 4 distinct wavevectors, on a superlattice that is at least 17 Å across. The softest waves were calculated again with more k-points.", "The band gap in r²SCAN+rVV10 is too small for Born charges, so the LO–TO splitting is left out near Γ, and the top of each band of modes may be too low. So may the highest frequency, and any gap between the bands may be too wide or not be real.", "The zone's boundary is listed only where a wave doubles the cell.", "The dispersion's lines are in the reciprocal axes of the conventional cell, and run from Γ up to the wave that doubles the primitive cell. A point with * is interpolated, which is least sure for the lowest branches, and can make a real mode imaginary. Without the LO–TO splitting, its longitudinal modes may be too low at ζ = 0, and any interpolated point is less sure.", "A negative frequency is an imaginary one.", "Wavevectors q are in the reciprocal axes of the conventional cell.", "The vibrations are calculated without spin–orbit coupling, which can shift them with such heavy atoms.", "The remaining notes are on the crystal's structure and ground state.", "The ground state's two gaps alone don't show whether spin–orbit coupling has inverted the bands."], "caution": "Some of these results are doubtful; see the notes after them.", "values": {"has_imaginary_modes": true, "most_imaginary_frequency_cm-1": -20, "most_imaginary_at": "q = (0, 0, 1)", "highest_frequency_cm-1": 146, "optical_frequencies_at_gamma_cm-1": [17, 17, 17, 19, 22, 24, 28, 28, 30, 34, 38, 38, 42, 43, 43, 44, 44, 45, 45, 45, 51, 52, 52, 58, 58, 65, 65, 65, 70, 70, 72, 72, 72, 75, 78, 78, 79, 81, 85, 87, 89, 89, 105, 109, 138], "frequencies_at_zone_boundary_cm-1": {"q = (0, 0, 1)": [-20, 20, 20, 23, 25, 25, 28, 28, 28, 33, 34, 34, 35, 35, 37, 37, 38, 41, 41, 44, 45, 46, 47, 48, 48, 48, 48, 58, 58, 62, 62, 64, 64, 66, 80, 80, 82, 82, 83, 84, 84, 84, 93, 93, 96, 106, 116, 146], "q = (1/2, 1/2, 0)": [-13, 14, 15, 20, 22, 24, 27, 28, 28, 30, 30, 32, 33, 35, 35, 38, 41, 44, 44, 44, 45, 47, 47, 49, 50, 51, 53, 54, 59, 59, 64, 64, 66, 72, 72, 77, 79, 80, 82, 86, 86, 87, 89, 96, 97, 103, 121, 140], "q = (1/2, 0, 1/2)": [17, 17, 20, 20, 23, 23, 24, 24, 31, 31, 32, 32, 37, 37, 40, 40, 43, 43, 45, 45, 47, 47, 47, 47, 50, 50, 52, 52, 54, 54, 65, 65, 67, 67, 78, 78, 81, 81, 82, 82, 88, 88, 98, 98, 109, 109, 122, 122]}, "dispersion_cm-1": {"(ζ, 0, 0)": {"ζ = 0": [0, 0, 0, 17, 17, 17, 19, 22, 24, 28, 28, 30, 34, 38, 38, 42, 43, 43, 44, 44, 45, 45, 45, 51, 52, 52, 58, 58, 65, 65, 65, 70, 70, 72, 72, 72, 75, 78, 78, 79, 81, 85, 87, 89, 89, 105, 109, 138], "ζ = 1/2*": [-15, 16, 17, 18, 19, 23, 25, 26, 27, 29, 31, 33, 34, 37, 39, 39, 40, 43, 44, 44, 45, 46, 47, 48, 49, 49, 52, 56, 59, 60, 61, 62, 66, 67, 78, 78, 80, 81, 83, 84, 85, 86, 88, 97, 100, 107, 110, 142], "ζ = 1": [-20, 20, 20, 23, 25, 25, 28, 28, 28, 33, 34, 34, 35, 35, 37, 37, 38, 41, 41, 44, 45, 46, 47, 48, 48, 48, 48, 58, 58, 62, 62, 64, 64, 66, 80, 80, 82, 82, 83, 84, 84, 84, 93, 93, 96, 106, 116, 146]}, "(ζ, ζ, 0)": {"ζ = 0": [0, 0, 0, 17, 17, 17, 19, 22, 24, 28, 28, 30, 34, 38, 38, 42, 43, 43, 44, 44, 45, 45, 45, 51, 52, 52, 58, 58, 65, 65, 65, 70, 70, 72, 72, 72, 75, 78, 78, 79, 81, 85, 87, 89, 89, 105, 109, 138], "ζ = 1/4*": [-7, 13, 16, 16, 18, 21, 23, 27, 27, 29, 31, 31, 31, 37, 38, 41, 43, 44, 44, 44, 45, 46, 47, 48, 49, 50, 53, 55, 56, 64, 65, 68, 69, 72, 72, 77, 79, 80, 82, 82, 85, 86, 89, 90, 95, 104, 112, 139], "ζ = 1/2": [-13, 14, 15, 20, 22, 24, 27, 28, 28, 30, 30, 32, 33, 35, 35, 38, 41, 44, 44, 44, 45, 47, 47, 49, 50, 51, 53, 54, 59, 59, 64, 64, 66, 72, 72, 77, 79, 80, 82, 86, 86, 87, 89, 96, 97, 103, 121, 140]}, "(0, 0, ζ)": {"ζ = 0": [0, 0, 0, 17, 17, 17, 19, 22, 24, 28, 28, 30, 34, 38, 38, 42, 43, 43, 44, 44, 45, 45, 45, 51, 52, 52, 58, 58, 65, 65, 65, 70, 70, 72, 72, 72, 75, 78, 78, 79, 81, 85, 87, 89, 89, 105, 109, 138], "ζ = 1/2*": [13, 13, 14, 23, 24, 24, 26, 27, 27, 27, 32, 32, 32, 34, 36, 41, 42, 42, 43, 43, 44, 45, 45, 50, 51, 55, 55, 58, 61, 61, 64, 64, 67, 68, 80, 80, 81, 81, 83, 83, 83, 91, 91, 92, 103, 113, 119, 123], "ζ = 1": [-20, 20, 20, 23, 25, 25, 28, 28, 28, 33, 34, 34, 35, 35, 37, 37, 38, 41, 41, 44, 45, 46, 47, 48, 48, 48, 48, 58, 58, 62, 62, 64, 64, 66, 80, 80, 82, 82, 83, 84, 84, 84, 93, 93, 96, 106, 116, 146]}}, "density_of_states": {"bin_width_cm-1": 10, "percent_of_modes": [1, 6, 12, 13, 18, 11, 9, 6, 11, 4, 3, 2, 1, 1, 0], "percent_imaginary": 0.8}, "mean_frequency_cm-1": null, "zero_point_energy_meV_per_atom": null, "vibrational_entropy_J_per_K_mol_atoms": null, "isochoric_heat_capacity_J_per_K_mol_atoms": null}, "structure": {"cell": {"a": 8.999, "c": 12.658}, "sites": [["Tl", "4c", 0, 0, 0], ["Tl", "16l", 0.1487, 0.6487, 0.1564], ["Te", "8h", 0.3448, 0.8448, 0], ["Cl", "4a", 0, 0, 0.25]], "relaxed_in": "r²SCAN+rVV10", "starting_structure": "a calculated one from the Materials Cloud three-dimensional crystals database, as copied in the data set Massive Atomic Diversity"}, "ground_state": {"method": "r²SCAN+rVV10", "program": "our DFT code", "energy_above_hull_meV_per_atom": 8, "magnetic_order": "none"}, "notes_on_the_results": {"notes": ["With so small a gap the electrons are smeared by 0.15 eV, as a metal's are, which can put some of them across it.", "There are imaginary modes at 2 of the 4 wavevectors that were calculated. The lowest calculated mode is 20i cm⁻¹ at the zone-boundary point q = (0, 0, 1). It has 88% of its kinetic energy on Tl and 12% on Cl. Cl moves furthest. So the crystal would probably distort at 0 K, unless zero-point motion prevents it. Heat can make such a structure stable, which harmonic phonons can't show.", "The sums over the modes don't count as values, since they need every mode to be real. With every imaginary mode, which is 0.8% of all, taken as a real one of the same size, the sums over the zone give a mean frequency of 56 cm⁻¹, a zero-point energy of 10.4 meV per atom, and at 298 K an entropy of 61.4 and a heat capacity of 24.8 J/(K·mol of atoms).", "The remaining notes are on the crystal's structure and ground state.", "Another structure of this formula, one built by analogy with a form of Tl₅Se₂Cl, in space group P4/ncc, lies 6 meV per atom below the crystal.", "In r²SCAN+rVV10, a gap as narrow as this crystal's is often half the real one, or less."]}, "run_times": {"this_property": ["Our DFT code, r²SCAN+rVV10 single point, 51 runs: from 10 s (16 atoms, 128 k-points) to 5.0 min (32 atoms, 256 k-points) on 16 vCPUs, summing to 90 min.", "phonopy, phonon spectrum and thermal properties from given force constants (16 atoms): 3 s on 4 vCPUs (AMD EPYC).", "phonopy, phonon density of states from given force constants (16 atoms): 3 s on 4 vCPUs (AMD EPYC).", "phonopy, phonon dispersion from given force constants (16 atoms): 2 s on 4 vCPUs (AMD EPYC).", "Together these used 24 vCPU-hours."]}}